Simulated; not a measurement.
{"formula": "Hf2ON2", "space_group": "P1", "property": "electric field gradients and quadrupole couplings", "method": {"name": "r²SCAN", "program": "dft", "known_error": "In our tests on 74 crystals, 83 quadrupole couplings of various elements lay typically 10% from the measured ones, and within 25% four times in five, though small ones can be far off."}, "notes": ["The gradients are for atoms at rest. Vzz is the tensor's principal value of largest size. A coupling is the size of eQVzz/h, for the isotope's tabulated quadrupole moment Q (Stone, IAEA, INDC(NDS)-0833, 2021). A site's number counts its element's sites in the structure's order.", "Spin–orbit coupling is left out, which can move the gradients at and beside Hf. In our tests it moved some heavy elements' by next to nothing, and Bi's in Bi₂Se₃ by over half.", "The remaining notes are on the crystal's structure and ground state.", "The gap in r²SCAN is typically 20 to 30% too narrow, by our tests."], "caution": "Some of these results are doubtful; see the notes after them.", "structure": {"cell": {"a": 8.681, "b": 8.705, "c": 8.712, "alpha": 109.54, "beta": 109.54, "gamma": 109.22}, "sites": [["Hf", "1a", 0, 0, 0], ["Hf", "1a", 0.0004, 0.5081, 0.494], ["Hf", "1a", 0.0399, 0.3023, 0.8128], ["Hf", "1a", 0.2172, 0.2576, 0.5354], ["Hf", "1a", 0.2505, 0.0463, 0.7817], ["Hf", "1a", 0.2579, 0.5555, 0.2785], ["Hf", "1a", 0.2831, 0.8266, 0.0201], ["Hf", "1a", 0.4679, 0.7937, 0.7494], ["Hf", "1a", 0.4982, 0.5835, 0.0682], ["Hf", "1a", 0.5049, 0.0779, 0.5669], ["Hf", "1a", 0.5296, 0.2898, 0.3021], ["Hf", "1a", 0.7072, 0.7572, 0.5239], ["Hf", "1a", 0.7605, 0.044, 0.2793], ["Hf", "1a", 0.762, 0.5521, 0.79], ["Hf", "1a", 0.7959, 0.3377, 0.0407], ["Hf", "1a", 0.9773, 0.8036, 0.2574], ["O", "1a", 0.0123, 0.2694, 0.0521], ["O", "1a", 0.2692, 0.511, 0.5219], ["O", "1a", 0.4796, 0.3211, 0.5378], ["O", "1a", 0.5127, 0.0367, 0.3198], ["O", "1a", 0.5247, 0.0771, 0.8287], ["O", "1a", 0.7043, 0.5313, 0.0054], ["O", "1a", 0.7987, 0.5524, 0.5578], ["O", "1a", 0.9812, 0.0149, 0.7383], ["N", "1a", 0.0215, 0.7666, 0.018], ["N", "1a", 0.0237, 0.5849, 0.2892], ["N", "1a", 0.2022, 0.7701, 0.7402], ["N", "1a", 0.2251, 0.0041, 0.5117], ["N", "1a", 0.2384, 0.5778, 0.0429], ["N", "1a", 0.2844, 0.088, 0.0521], ["N", "1a", 0.3038, 0.3181, 0.8185], ["N", "1a", 0.482, 0.5022, 0.2765], ["N", "1a", 0.4884, 0.8196, 0.5069], ["N", "1a", 0.5256, 0.8088, 0.0102], ["N", "1a", 0.7179, 0.7798, 0.7887], ["N", "1a", 0.7314, 0.2695, 0.2291], ["N", "1a", 0.7705, 0.8212, 0.3322], ["N", "1a", 0.7815, 0.3041, 0.7715], ["N", "1a", 0.9832, 0.288, 0.5551], ["N", "1a", 0.9935, 0.0622, 0.2472]], "relaxed_in": "r²SCAN", "starting_structure": "a calculated one from the Materials Project"}, "values": {"sites": {"Hf1": {"Vzz_1e21_V_per_m2": -10.8, "asymmetry": 0.2, "isotope": "177Hf", "quadrupole_coupling_size_MHz": 879, "highest_NQR_line_MHz": 188}, "Hf2": {"Vzz_1e21_V_per_m2": -21.4, "asymmetry": 0.98, "isotope": "177Hf", "quadrupole_coupling_size_MHz": 1748, "highest_NQR_line_MHz": 335}, "Hf3": {"Vzz_1e21_V_per_m2": 20.7, "asymmetry": 0.72, "isotope": "177Hf", "quadrupole_coupling_size_MHz": 1687, "highest_NQR_line_MHz": 342}, "Hf4": {"Vzz_1e21_V_per_m2": -18.1, "asymmetry": 0.65, "isotope": "177Hf", "quadrupole_coupling_size_MHz": 1476, "highest_NQR_line_MHz": 302}, "Hf5": {"Vzz_1e21_V_per_m2": 35.7, "asymmetry": 0.41, "isotope": "177Hf", "quadrupole_coupling_size_MHz": 2907, "highest_NQR_line_MHz": 612}, "Hf6": {"Vzz_1e21_V_per_m2": 32.2, "asymmetry": 0.49, "isotope": "177Hf", "quadrupole_coupling_size_MHz": 2623, "highest_NQR_line_MHz": 548}, "Hf7": {"Vzz_1e21_V_per_m2": 28.8, "asymmetry": 0.68, "isotope": "177Hf", "quadrupole_coupling_size_MHz": 2348, "highest_NQR_line_MHz": 479}, "Hf8": {"Vzz_1e21_V_per_m2": 30.1, "asymmetry": 0.66, "isotope": "177Hf", "quadrupole_coupling_size_MHz": 2450, "highest_NQR_line_MHz": 501}, "Hf9": {"Vzz_1e21_V_per_m2": -19.0, "asymmetry": 0.08, "isotope": "177Hf", "quadrupole_coupling_size_MHz": 1548, "highest_NQR_line_MHz": 332}, "Hf10": {"Vzz_1e21_V_per_m2": -14.5, "asymmetry": 0.38, "isotope": "177Hf", "quadrupole_coupling_size_MHz": 1185, "highest_NQR_line_MHz": 250}, "Hf11": {"Vzz_1e21_V_per_m2": -16.4, "asymmetry": 0.94, "isotope": "177Hf", "quadrupole_coupling_size_MHz": 1337, "highest_NQR_line_MHz": 259}, "Hf12": {"Vzz_1e21_V_per_m2": -28.1, "asymmetry": 0.8, "isotope": "177Hf", "quadrupole_coupling_size_MHz": 2289, "highest_NQR_line_MHz": 457}, "Hf13": {"Vzz_1e21_V_per_m2": 28.7, "asymmetry": 0.3, "isotope": "177Hf", "quadrupole_coupling_size_MHz": 2341, "highest_NQR_line_MHz": 497}, "Hf14": {"Vzz_1e21_V_per_m2": 34.7, "asymmetry": 0.54, "isotope": "177Hf", "quadrupole_coupling_size_MHz": 2828, "highest_NQR_line_MHz": 588}, "Hf15": {"Vzz_1e21_V_per_m2": -30.6, "asymmetry": 0.72, "isotope": "177Hf", "quadrupole_coupling_size_MHz": 2490, "highest_NQR_line_MHz": 504}, "Hf16": {"Vzz_1e21_V_per_m2": -14.7, "asymmetry": 0.31, "isotope": "177Hf", "quadrupole_coupling_size_MHz": 1199, "highest_NQR_line_MHz": 254}, "O1": {"Vzz_1e21_V_per_m2": -1.83, "asymmetry": 0.7, "isotope": "17O", "quadrupole_coupling_size_MHz": 1.13, "highest_NQR_line_MHz": 0.315}, "O2": {"Vzz_1e21_V_per_m2": 1.82, "asymmetry": 0.75, "isotope": "17O", "quadrupole_coupling_size_MHz": 1.13, "highest_NQR_line_MHz": 0.311}, "O3": {"Vzz_1e21_V_per_m2": 2.05, "asymmetry": 0.68, "isotope": "17O", "quadrupole_coupling_size_MHz": 1.27, "highest_NQR_line_MHz": 0.353}, "O4": {"Vzz_1e21_V_per_m2": 1.97, "asymmetry": 0.91, "isotope": "17O", "quadrupole_coupling_size_MHz": 1.22, "highest_NQR_line_MHz": 0.328}, "O5": {"Vzz_1e21_V_per_m2": 2.18, "asymmetry": 0.84, "isotope": "17O", "quadrupole_coupling_size_MHz": 1.35, "highest_NQR_line_MHz": 0.366}, "O6": {"Vzz_1e21_V_per_m2": 1.9, "asymmetry": 0.72, "isotope": "17O", "quadrupole_coupling_size_MHz": 1.18, "highest_NQR_line_MHz": 0.326}, "O7": {"Vzz_1e21_V_per_m2": 1.91, "asymmetry": 0.99, "isotope": "17O", "quadrupole_coupling_size_MHz": 1.18, "highest_NQR_line_MHz": 0.314}, "O8": {"Vzz_1e21_V_per_m2": 2.13, "asymmetry": 0.75, "isotope": "17O", "quadrupole_coupling_size_MHz": 1.32, "highest_NQR_line_MHz": 0.363}, "N1": {"Vzz_1e21_V_per_m2": 1.91, "asymmetry": 0.28, "Vzz_axis": "at 67° to its shortest bond (to Hf)", "isotope": "14N", "quadrupole_coupling_size_MHz": 0.944, "highest_NQR_line_MHz": 0.774}, "N2": {"Vzz_1e21_V_per_m2": -1.17, "asymmetry": 0.79, "Vzz_axis": "at 12° to its shortest bond (to Hf)", "isotope": "14N", "quadrupole_coupling_size_MHz": 0.579, "highest_NQR_line_MHz": 0.549}, "N3": {"Vzz_1e21_V_per_m2": -1.13, "asymmetry": 0.9, "Vzz_axis": "at 33° to its shortest bond (to Hf)", "isotope": "14N", "quadrupole_coupling_size_MHz": 0.56, "highest_NQR_line_MHz": 0.547}, "N4": {"Vzz_1e21_V_per_m2": 1.36, "asymmetry": 0.07, "Vzz_axis": "at 74° to its shortest bond (to Hf)", "isotope": "14N", "quadrupole_coupling_size_MHz": 0.673, "highest_NQR_line_MHz": 0.517}, "N5": {"Vzz_1e21_V_per_m2": 1.27, "asymmetry": 0.69, "Vzz_axis": "at 63° to its shortest bond (to Hf)", "isotope": "14N", "quadrupole_coupling_size_MHz": 0.628, "highest_NQR_line_MHz": 0.579}, "N6": {"Vzz_1e21_V_per_m2": 1.54, "asymmetry": 0.44, "Vzz_axis": "at 73° to its shortest bond (to Hf)", "isotope": "14N", "quadrupole_coupling_size_MHz": 0.76, "highest_NQR_line_MHz": 0.653}, "N7": {"Vzz_1e21_V_per_m2": -1.31, "asymmetry": 0.43, "Vzz_axis": "at 40° to its shortest bond (to Hf)", "isotope": "14N", "quadrupole_coupling_size_MHz": 0.648, "highest_NQR_line_MHz": 0.555}, "N8": {"Vzz_1e21_V_per_m2": 1.68, "asymmetry": 0.08, "Vzz_axis": "at 74° to its shortest bond (to Hf)", "isotope": "14N", "quadrupole_coupling_size_MHz": 0.83, "highest_NQR_line_MHz": 0.64}, "N9": {"Vzz_1e21_V_per_m2": -0.95, "asymmetry": 0.97, "isotope": "14N", "quadrupole_coupling_size_MHz": 0.471, "highest_NQR_line_MHz": 0.468}, "N10": {"Vzz_1e21_V_per_m2": 1.54, "asymmetry": 0.81, "Vzz_axis": "at 81° to its shortest bond (to Hf)", "isotope": "14N", "quadrupole_coupling_size_MHz": 0.759, "highest_NQR_line_MHz": 0.723}, "N11": {"Vzz_1e21_V_per_m2": 1.65, "asymmetry": 0.62, "Vzz_axis": "at 76° to its shortest bond (to Hf)", "isotope": "14N", "quadrupole_coupling_size_MHz": 0.815, "highest_NQR_line_MHz": 0.738}, "N12": {"Vzz_1e21_V_per_m2": 1.47, "asymmetry": 0.62, "Vzz_axis": "at 41° to its shortest bond (to Hf)", "isotope": "14N", "quadrupole_coupling_size_MHz": 0.726, "highest_NQR_line_MHz": 0.658}, "N13": {"Vzz_1e21_V_per_m2": 1.55, "asymmetry": 0.74, "Vzz_axis": "at 77° to its shortest bond (to Hf)", "isotope": "14N", "quadrupole_coupling_size_MHz": 0.765, "highest_NQR_line_MHz": 0.716}, "N14": {"Vzz_1e21_V_per_m2": 1.01, "asymmetry": 0.79, "Vzz_axis": "at 34° to its shortest bond (to Hf)", "isotope": "14N", "quadrupole_coupling_size_MHz": 0.497, "highest_NQR_line_MHz": 0.471}, "N15": {"Vzz_1e21_V_per_m2": 1.36, "asymmetry": 0.66, "Vzz_axis": "at 81° to its shortest bond (to Hf)", "isotope": "14N", "quadrupole_coupling_size_MHz": 0.672, "highest_NQR_line_MHz": 0.615}, "N16": {"Vzz_1e21_V_per_m2": -1.31, "asymmetry": 0.77, "Vzz_axis": "at 30° to its shortest bond (to Hf)", "isotope": "14N", "quadrupole_coupling_size_MHz": 0.646, "highest_NQR_line_MHz": 0.609}}}, "ground_state": {"method": "r²SCAN", "program": "dft", "energy_above_hull_meV_per_atom": 6, "magnetic_order": "none"}, "notes_on_the_results": {"notes": ["By Löwdin's projections, N1's p orbital along the axis of Vzz holds 1.40 electrons, and the two across it 1.45 each on average; N11's p orbital along the axis of Vzz holds 1.42 electrons, and the two across it 1.46 each on average; N8's p orbital along the axis of Vzz holds 1.41 electrons, and the two across it 1.45 each on average. These counts move charge from anions to cations, so they compare only between sites with like neighbours, and to about 0.03 electron. In our tests an imbalance of under 0.2 electron followed the gradient poorly.", "Where the asymmetry is near 1, Vzz's sign and axis say little.", "The remaining notes are on the crystal's structure and ground state.", "The crystal lies 6 meV per atom above another structure of this formula, one from the Materials Project in space group P1 too but with its atoms arranged differently."]}, "run_times": {"this_property": ["r²SCAN single point with electric field gradients (40 atoms, 96 k-points): 2.5 min on 16 vCPUs (Intel Xeon).", "r²SCAN single point (40 atoms, 96 k-points): 4.7 min on 16 vCPUs (Intel Xeon).", "Together these used 1.9 vCPU-hours."]}}